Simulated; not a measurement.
{"formula": "SiS2", "space_group": "P2_1/c", "property": "Seebeck coefficient against doping and temperature", "of": {"carriers": "electrons"}, "method": {"name": "Boltzmann equation at a constant relaxation time, on r²SCAN's bands with spin–orbit coupling and without rVV10", "program": "The DFT code and BoltzTraP2 26.3.1"}, "notes": ["BoltzTraP2 interpolated the bands from 272 k-points that symmetry leaves distinct, and misses further points near the edges by about 2 meV.", "Each mass is that of one parabolic band with as many electrons and the same conductivity or Seebeck coefficient.", "The values without an axis are for grains of all orientations side by side. In so low a symmetry the axes are the conductivity's principal ones, which are found anew at each doping and temperature.", "While one sign of carrier conducts, the coefficient depends on how the relaxation time changes with energy, and not on its length. The second set of values has scattering in proportion to the density of states, which in doped crystals missed measurements by more, nearly always falling short, and sometimes had the wrong sign.", "Doping only moves the Fermi level in the static crystal's bands, which is crude at 10²¹ per cm³. Phonon drag and polarons are left out, and whether the crystal can be so doped or so heated isn't calculated.", "The remaining notes are on the crystal's structure and ground state.", "The gap in r²SCAN+rVV10 is typically 20 to 30% too narrow, by our tests."], "caution": "Some of these results are doubtful; see the notes after them.", "values": {"net_doping_per_cm3": [1e+18, 1e+19, 1e+20, 1e+21], "seebeck_coefficient_microvolt_per_K": {"300 K": [-435, -243, -99, -63], "600 K": [-569, -375, -210, -109], "900 K": [-670, -473, -289, -144]}, "seebeck_coefficient_with_scattering_by_density_of_states_microvolt_per_K": {"300 K": [-378, -190, -40, -17], "600 K": [-470, -274, -95, -22], "900 K": [-540, -343, -156, -46]}, "seebeck_coefficient_by_axis_microvolt_per_K": {"best conducting": {"300 K": [-436, -244, -99, -57], "600 K": [-564, -370, -202, -98], "900 K": [-656, -460, -275, -130]}, "second": {"300 K": [-435, -243, -104, -78], "600 K": [-589, -396, -236, -131], "900 K": [-703, -506, -322, -168]}, "third": {"300 K": [-430, -238, -91, -48], "600 K": [-554, -359, -192, -91], "900 K": [-648, -451, -267, -127]}}, "conductivity_over_relaxation_time_1e18_per_ohm_m_s": {"300 K": [0.047, 0.46, 4.3, 31], "600 K": [0.042, 0.41, 3.9, 30], "900 K": [0.035, 0.35, 3.4, 28]}, "conductivity_over_relaxation_time_by_axis_1e18_per_ohm_m_s": {"best conducting": {"300 K": [0.073, 0.72, 6.9, 46], "600 K": [0.065, 0.64, 6.0, 42], "900 K": [0.052, 0.52, 5.0, 38]}, "second": {"300 K": [0.037, 0.37, 3.4, 34], "600 K": [0.035, 0.35, 3.4, 33], "900 K": [0.034, 0.34, 3.3, 33]}, "third": {"300 K": [0.031, 0.3, 2.7, 15], "600 K": [0.025, 0.25, 2.2, 14], "900 K": [0.02, 0.2, 1.8, 13]}}, "fermi_level_above_the_conduction_band_bottom_eV": {"300 K": [-0.06, 0.0, 0.11, 0.29], "600 K": [-0.19, -0.07, 0.07, 0.27], "900 K": [-0.37, -0.19, 0.0, 0.24]}, "conductivity_mass_in_electron_masses": {"300 K": [0.6, 0.61, 0.65, 0.9], "600 K": [0.68, 0.68, 0.73, 0.95], "900 K": [0.8, 0.8, 0.84, 1.0]}, "seebeck_mass_in_electron_masses": {"300 K": [0.63, 0.64, 0.76, 2.1], "600 K": [0.9, 0.92, 1.1, 2.0], "900 K": [1.3, 1.3, 1.4, 1.9]}, "highest_power_factor_over_relaxation_time_1e10_W_per_m_K2_s": {"300 K": 13, "600 K": 35, "900 K": 58}, "doping_at_that_power_factor_per_cm3": {"300 K": 7e+20, "600 K": 1e+21, "900 K": 1e+21}, "seebeck_coefficient_at_that_power_factor_microvolt_per_K": {"300 K": -72, "600 K": -111, "900 K": -144}, "with_a_coefficient_of_at_least_100_microvolt_per_K": {"highest_power_factor_over_relaxation_time_1e10_W_per_m_K2_s": {"300 K": 4.1}, "doping_at_that_power_factor_per_cm3": {"300 K": 9e+19}, "seebeck_coefficient_at_that_power_factor_microvolt_per_K": {"300 K": -101}}, "gap_of_these_bands_eV": 3.4}, "structure": {"cell": {"a": 6.192, "b": 7.814, "c": 5.843, "beta": 103.78}, "sites": [["Si", "4e", 0.1223, 0.1352, 0.1171], ["S", "4e", 0.2286, 0.6065, 0.5115], ["S", "4e", 0.2521, 0.1412, 0.4903]], "relaxed_in": "r²SCAN+rVV10", "starting_structure": "a calculated one from the Materials Project"}, "ground_state": {"method": "r²SCAN+rVV10", "program": "dft", "energy_above_hull_meV_per_atom": 0, "magnetic_order": "none"}, "notes_on_the_results": {"notes": ["The bands have a gap of 3.40 eV, against a gap of 3.40 eV without spin–orbit coupling.", "Within 0.3 eV of their bottom, the conduction bands have minima at Γ (one valley), at a point near k = (0.47, 0, −0.31) (2 valleys, 0.18 eV higher), at a point near k = (0.28, 0, −0.56) (2 valleys, 0.20 eV higher) and at the zone-boundary point k = (0.5, 0, −0.5) (one valley, 0.25 eV higher). Here k is in the reciprocal axes of the conventional cell. Valleys with a barrier of under 15 meV between them count as one.", "The highest power factor is sought among the dopings of 10¹⁷ to 10²¹ per cm³ that give the coefficient the carriers' own sign, and leave the Fermi level within 0.5 eV of the gap. At 900 K it is still rising at one of those limits. At 300 K its coefficient is under 100 μV/K in size, so the carriers' own conduction of heat would leave a poor thermoelectric."], "on_the_method": {"known_error": "In our only tests with gaps over 1 eV in r²SCAN, on three oxides and TiCoSb, whose gaps reach 2.2 eV, it fell short of all 14 measured coefficients, typically by a third."}}, "run_times": {"this_property": ["r²SCAN single point, 2 runs (12 atoms): 7 s (36 k-points) and 8 s (150 k-points) on 4 vCPUs.", "r²SCAN single point with band energies, 2 runs (12 atoms, 36 k-points): 8 s (bands at 20 k-points) and 20 s (bands at 109 k-points) on 4 vCPUs (Intel Xeon 6975P-C).", "r²SCAN+SOC single point with band energies, 3 runs (12 atoms, 36 k-points): from 10 s (bands at 52 k-points) to 39 s (bands at 218 k-points) on 16 vCPUs (AMD EPYC), summing to 65 s.", "BoltzTraP2, band interpolation and Boltzmann transport (12 atoms, 14 bands, 272 irreducible k-points): 5 s on 4 vCPUs (AMD EPYC).", "BoltzTraP2, band interpolation and search for valleys (12 atoms, 14 bands, 272 irreducible k-points): 3 s on 4 vCPUs (AMD EPYC).", "Together these used 21 vCPU-minutes."]}}